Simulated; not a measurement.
{"step": "CHCHCHCHCCHCH* → CHCHCCHCHCHC* + H*", "face": "NiSi(010)", "about": "Part of a network of reactions for the thermal atomic layer deposition of NiSi on itself. The slab was cut from the crystal at rev-vdW-DF2's lattice (a = 5.156, b = 3.364, c = 5.600 Å), and is 6.7 Å thick, with its lowest 40% of atoms held and Ni and Si outermost. In rev-vdW-DF2 its surface energy is 16% above that of the lowest face that was tried, (111), at chemical potentials midway between those of the film's equilibria with its two neighbouring solids. In rev-vdW-DF2's tests of this slab with Cl, CO and an adatom, a finer k-mesh than the energies' moved an energy of adsorption by up to 0.01 eV (0.9%), a wider cell (where the site was the same) by 0.05 eV (3.9%), and more held layers by 0.03 eV (2.3%), where the percentages are of those energies' mean size. Large adsorbates in the wide cell also shift the top atoms sideways, by up to 0.5 Å, which those tests don't cover. ", "method": "Plane-wave PAW DFT in our DFT code. rev-vdW-DF2 made the structures and vibrations, from starts that learned potentials proposed, and r²SCAN+rVV10, optB88-vdW and RPBE are single points on those structures. optB88-vdW is close kin to rev-vdW-DF2, so their agreement shows little, and RPBE has no dispersion, so it binds large fragments too weakly. A star marks what is adsorbed. Each fragment is alone in its cell on a clean face, where a film that grows is crowded and rough. Energies are electronic, with no zero-point energy unless they say so. The slab is Ni40Si40, with its lowest 32 atoms held, in a cell of 1.16 nm² by 25 Å, with a dipole correction. Its k-mesh is 2×2 shifted for structures and 3×3 shifted for energies, which are extrapolated from a Gaussian smearing of 0.2 eV. Each energy had a search for lower electronic states. rev-vdW-DF2's also tested for a magnet, and the other methods have spin only where it found one. Wavenumbers are with the slab held still, so by the reduced mass the stretch of a bond to one of its atoms is too low, by up to about half where that atom is much the lighter. Reactants and products are each at their lowest found, and apart, from runs that aren't among those timed here. Atoms count as bonded within 1.22 times the sum of their covalent radii plus 0.1 Å, and hollows of different stacking aren't told apart.", "search": "The learned potential PET-MAD began 18 scans and 40 guesses with the bonds half made, and refined the lowest, which it also tried at 24 other places. Another learned potential climbed from 32 copies of the lowest tops. DFT tried 2 of the lowest paths, and a lower one may exist. Moves between sites and conformers are taken to be faster than the step. One calculator jumped between all these structures, which is the likely cause of any warning on its trajectory's energy.", "known_errors": ["Against 15 barriers of small molecules on Ru, Rh, Ir and NiAl, derived from measurements (three are those of functionals that match molecular beams, one of them RPBE), the mean absolute error was 0.41 eV (46% of the mean size) in rev-vdW-DF2, 0.50 (55%) in r²SCAN+rVV10, 0.35 (39%) in optB88-vdW and 0.16 (18%) in RPBE. On average rev-vdW-DF2 put the 7 from the gas 0.56 eV (77%) too low, the 5 splittings on the surface 0.29 eV (31%) too low and the 3 recombinations 0.28 eV (22%) too high. In rev-vdW-DF2, 29 differences between them of over 0.2 eV (0.87 on average) were 58% off, and 86% had the right sign. So rev-vdW-DF2 missed our pass mark (0.2 eV and 25%, with differences under 50% off and 85% right in sign). RPBE met it. Trends between faces are barely tested. No measured case had a halogen, a precursor or a large ligand, or was on Mo or a silicide.", "A random 162 steps were searched again on PET-MAD alone, about three times as hard and from another seed. In rev-vdW-DF2 its top was over 0.1 eV lower (about 14% of a typical barrier) in 24, and that much higher in 11. Only 10 of the lower ones were converged saddles that lead to the products, and those were at most 0.5 eV lower.", "As a test of the program alone, VASP made r²SCAN+rVV10 single points on the same structures for 1099 steps of smaller fragments without spin. Its barriers differed from our DFT code's by a mean 0.004 eV (0.6% of their mean size), and by at most 0.03."], "outcome": "The top is a saddle that was converged on DFT's forces, with a negative curvature along its mode. DFT relaxations from its two sides gave the structures before and after it. Those could stop at 0.05 eV/Å, so either may be a shelf and no true minimum.", "top_above_the_reactants_eV": {"rev-vdW-DF2": 0.96, "r²SCAN+rVV10": 1.18, "optB88-vdW": 1.08, "RPBE": 1.03, "range": "0.22 eV, 21% of their mean size (0.22 eV without RPBE)"}, "reaction_energy_eV": {"rev-vdW-DF2": -0.76, "r²SCAN+rVV10": -0.82, "optB88-vdW": -0.64, "RPBE": -0.43, "range": "0.39 eV, 59% of their mean size (0.18 eV without RPBE)", "signs": "agree"}, "rates": {"about": "By transition-state theory, at kT/h over the highest in free energy of the top and the two sides, with no tunnelling, diffusion or count of equivalent paths. Where two fragments meet, a constant is per site, and is to be multiplied by both coverages. The adsorbate's atoms vibrate harmonically on a rigid slab, with imaginary modes and those under 50 cm⁻¹ raised to that, which understates the entropy of what is loosely bound.", "°C": [200, 300, 400], "forward": {"rev-vdW-DF2_zero_point_change_to_the_top_eV": -0.14, "rev-vdW-DF2_prefactor_over_the_top_at_300_°C_per_s": "7.1e+12", "log10_rate_constant_per_s": {"rev-vdW-DF2": [4.0, 5.6, 6.7], "r²SCAN+rVV10": [1.7, 3.7, 5.1], "optB88-vdW": [2.7, 4.5, 5.8], "RPBE": [3.3, 5.0, 6.2], "range": [2.3, 1.9, 1.6], "range_without_RPBE": [2.3, 1.9, 1.6]}}, "backward": {"rev-vdW-DF2_zero_point_change_to_the_top_eV": -0.08, "rev-vdW-DF2_prefactor_over_the_top_at_300_°C_per_s": "3.1e+13", "log10_rate_constant_per_s": {"rev-vdW-DF2": [-4.1, -1.0, 1.2], "r²SCAN+rVV10": [-7.1, -3.4, -0.9], "optB88-vdW": [-4.1, -1.0, 1.2], "RPBE": [-1.3, 1.3, 3.2], "range": [5.8, 4.7, 4.1], "range_without_RPBE": [3.0, 2.4, 2.1]}}}, "in_rev-vdW-DF2": {"apart": {"CHCHCHCHCCHCH*": "C to 1 Si (×4)", "CHCHCCHCHCHC*": "C to 2 Si; C to 1 Ni (×4); C to 1 Ni and 1 Si (×2)", "H*": "H to 1 Si"}, "along_the_path": {"before": {"eV_against_the_top_on_the_structures_mesh": -0.23, "parting_C12–H13_Å": 1.18, "bonded": "C to 1 Ni and 1 Si (×2); C to 1 Ni; C to 1 Ni and 2 Si; H to 1 Ni"}, "top": {"eV_against_the_top_on_the_structures_mesh": 0.0, "parting_C12–H13_Å": 1.56, "bonded": "C to 1 Ni and 1 Si (×2); C to 1 Ni; C to 1 Ni and 2 Si; H to 1 Ni"}, "after": {"eV_against_the_top_on_the_structures_mesh": -0.96, "parting_C12–H13_Å": 3.09, "bonded": "C to 1 Ni and 1 Si (×2); C to 1 Ni (×4); C to 2 Si; H to 2 Ni"}}, "at_the_top": {"bonds_to_the_slab_Å": {"C1–Si(s)": [1.91], "C1–Ni(s)": [2.19], "C3–Ni(s)": [2.12], "C5–Si(s)": [1.87], "C5–Ni(s)": [2.24], "C12–Si(s)": [1.92, 1.93], "C12–Ni(s)": [2.17], "H13–Ni(s)": [1.58]}, "own_bonds_Å": {"C1–C3": 1.42, "C3–C5": 1.46, "C5–C6": 1.41, "C6–C8": 1.41, "C8–C10": 1.38, "C10–C12": 1.45}, "bader_charge_e": -2.88, "bader_charges_e": {"C1": -0.79, "C3": -0.09, "C5": -0.73, "C6": -0.02, "C8": -0.01, "C10": -0.0, "C12": -1.36}, "work_function_eV": {"clean": 5.01, "with_it": 4.29}, "d_band_centre_of_the_bonded_atoms_when_clean_eV": -1.77, "largest_move_of_a_slab_atom_Å": 0.35, "wavenumbers_cm-1": "1011i 91 167 175 248 292 324 385 407 437 460 501 537 583 627 715 765 783 835 860 914 937 1002 1028 1100 1176 1203 1231 1245 1360 1366 1445 1501 1525 2939 2979 3006 3018 3074", "structure_Å": "C1 0.00 0.00 1.20; H2 -0.25 -0.90 1.78; C3 1.04 0.78 1.76; H4 1.59 0.35 2.62; C5 1.08 2.24 1.69; C6 1.40 2.91 2.89; H7 1.88 2.31 3.68; C8 0.96 4.20 3.27; H9 1.14 4.49 4.31; C10 0.25 5.08 2.49; H11 -0.17 5.97 2.96; C12 0.09 4.96 1.05; H13 1.15 6.04 0.70; Si(s) -1.38 0.60 0.01; Ni(s) 1.87 -0.21 0.08; Si(s) 0.36 3.22 0.27; Ni(s) 2.61 2.33 0.07; Si(s) -1.32 5.74 0.00; Ni(s) 1.92 4.93 -0.11"}}, "notes_on_the_results": {"doubts": ["CHCHCCHCHCHC* moves an atom of the slab by 1.06 Å, so it doesn't simply lie on the face as that was cut."]}, "run_times": ["a search for a fragment's poses with the learned potential PET-MAD (93 atoms): 739 s on 16 vCPUs (AMD EPYC).", "a search for a step's saddles with the learned potential PET-MAD (93 atoms): 700 s on 16 vCPUs (AMD EPYC).", "rev-vdW-DF2 search for a saddle and its ends in our DFT code, with the learned potential PET-MAD choosing the steps (93 atoms): 891 s on 16 vCPUs (Intel Xeon).", "rev-vdW-DF2 relaxation of a slab in our DFT code (80 atoms): 40 s on 16 vCPUs (Intel Xeon).", "rev-vdW-DF2 single point on a slab in our DFT code, with a search for lower electronic states, 3 runs (80 to 93 atoms): 38 to 545 s each on 16 vCPUs (AMD EPYC, Intel Xeon).", "r²SCAN+rVV10 single point on a slab in our DFT code, with a search for lower electronic states, 2 runs (80 to 93 atoms): 213 to 477 s each on 16 vCPUs (AMD EPYC, Intel Xeon).", "optB88-vdW single point on a slab in our DFT code, with a search for lower electronic states, 2 runs (80 to 93 atoms): 35 to 213 s each on 16 vCPUs (AMD EPYC, Intel Xeon).", "RPBE single point on a slab in our DFT code, with a search for lower electronic states, 2 runs (80 to 93 atoms): 28 to 38 s each on 16 vCPUs (AMD EPYC).", "searches for saddles and their ends with a learned potential, and not DFT (93 atoms): 23 s on one shared H100.", "rev-vdW-DF2 force constants of an adsorbate by finite differences in our DFT code, 3 runs (93 atoms): 459 to 676 s each on 16 vCPUs (AMD EPYC)."]}